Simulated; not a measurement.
{"formula": "Sc6FeBi2", "space_group": "P-62m", "property": "magnetic ground state among collinear orders", "method": {"name": "r²SCAN", "program": "dft", "known_error": "On metals of V to Ni other than oxides and halides in our tests, it told rightly whether a magnet has a net moment or is an antiferromagnet in 82 of 96, made strong magnets' net moments 14% too large on average, and gave moments to 13 of 22 that have no magnetic order. Its competing phases and elements may have used one too. Put on one zero, their energies agreed within 0.13 meV per atom in nine of ten, but about one magnetic run in fifty ended in another state."}, "notes": ["The moments are spins alone, and a site's is that within a sphere whose radius is about 0.4 of its atom's shortest bond.", "A label such as Sc1 counts that element's sites, in the structure's order.", "The values with spin–orbit coupling rest on a further run, with no atom moved and the spins started along c. All the others leave it out.", "The polarisation is averaged over about 0.1 eV.", "Moments that are too large can reverse the polarisation's sign, as they do in iron.", "r²SCAN puts the magnetic metals Cr, Fe and Co too low in energy beside many of their compounds, so one that has been made can seem unstable, most of all where that element is among its competing phases.", "In our tests r²SCAN made most magnetic metals' net moments too large, a few by over half. A weak moment can be several times too large, and even a large one may not be real."], "caution": "Some of these results are doubtful; see the notes after them.", "values": {"magnetic_order": "ferromagnetic", "kind_of_order_is_decided_in_this_method": false, "net_moment_μB_per_formula_unit": 0.81, "magnetisation_T": 0.045, "site_moments_μB": {"Sc1": -0.06, "Sc2": -0.23, "Fe": 2.41}, "spin_polarisation_at_fermi_level_percent": 62, "with_spin_orbit": {"sizes_of_spin_moments_μB": {"Sc": {"from": 0.06, "to": 0.23}, "Fe": 2.41}, "net_spin_moment_μB_per_formula_unit": 0.78}, "without_it_on_the_same_k_points": {"sizes_of_spin_moments_μB": {"Sc": {"from": 0.06, "to": 0.23}, "Fe": 2.41}, "net_spin_moment_μB_per_formula_unit": 0.77}, "list_of_orders": [{"order": "parallel spins", "energy_meV_per_magnetic_atom": 0}, {"order": "spins opposed in none of the Fe–Fe pairs at 3.98 Å and 1/3 at 7.76 Å", "energy_meV_per_magnetic_atom": 6.8}, {"order": "spins opposed in none of the Fe–Fe pairs at 3.98 Å and 2/3 at 7.76 Å", "energy_meV_per_magnetic_atom": 23}, {"order": "spins opposed in all of the Fe–Fe pairs at 3.98 Å and 2/3 at 7.76 Å", "energy_meV_per_magnetic_atom": 48}]}, "structure": {"cell": {"a": 7.759, "c": 3.985}, "sites": [["Sc", "3f", 0.3849, 0, 0], ["Sc", "3g", 0.7674, 0, 0.5], ["Fe", "1a", 0, 0, 0], ["Bi", "2d", "1/3", "2/3", 0.5]], "relaxed_in": "r²SCAN", "starting_structure": "a calculated one, made by putting other elements into a structure from the Materials Project or the Crystallography Open Database and relaxing it with the learned potential PET-OMat"}, "ground_state": {"method": "r²SCAN", "program": "dft", "energy_above_hull_meV_per_atom": 11}, "notes_on_the_results": {"notes": ["By their coarse meshes of k-points, the list's energies can be several meV off.", "The magnetic order is undecided, since the lowest states are too close to rank with confidence. One of them has opposed spins and no net moment, and the values are for another.", "This is the lowest state found from six collinear starts. The list's distances and energies, per Fe, are from rougher runs with fewer k-points, on the structure relaxed from parallel spins. With the two compared states relaxed and with the full k-points, the best other state lies 2.5 meV per Fe higher. The best other state turns over less often than the simplest orders do, as with two layers up and two down, or unevenly, as with one spin in four. Against parallel spins, the lowest of the simplest lies at +22 meV per Fe with the full k-points. The list leaves out further states, from +76 up."]}}